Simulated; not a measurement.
{"film": "silicon-rich hydrogenated amorphous silicon nitride (SiN:H) with 13% H", "gas": "H₂O", "method": "Plane-wave PAW DFT in VASP 6.6.1, at Γ, in fixed periodic cells with one neutral molecule or atom of the gas. The learned potential PET-MAD-S 1.6, with D3, proposed the sites and paths, and chose the optimiser's steps. Any structure here was then relaxed on r²SCAN+rVV10's own forces, with a cutoff of 400 eV and VASP's standard PAW datasets for most non-metals. Those settings also gave the vibrations, and leave multiple bonds such as N₂'s about 1% too long. Energies are single points at those structures, with more accurate datasets and a cutoff of 600 eV, in r²SCAN+rVV10, rev-vdW-DF2, PBE0-D3(BJ) and r²SCAN. The last lacks long-range dispersion, and any of them may prefer another site or path than the first's. Spin is assumed to be absent. Energies have no zero-point or thermal term, unless they say so.", "cells": "The film is modelled by 5 periodic cells, with no surface, which were chosen from 12 for a low energy and a wide gap. Each was built from chosen groups, with no dangling bond, by Wooten, Winer and Weaire's bond switching on our own rough springs, at a chosen 2.6 g/cm³, so its chemistry is assumed, and a deposited film has more defects. The learned potential PET-MAD-S 1.6 then relaxed each, with or without a brief anneal, and kept whichever of 50 or more local disturbances lowered it, and r²SCAN+rVV10 relaxed it to zero stress. This case tried 5 of them, with their atoms relaxed again in VASP.", "check_against_measurements": "This case has no verdict of its own. r²SCAN+rVV10's medians, with zero-point energy, were compared with measurements by marks that were set beforehand. Plain, melt-quenched amorphous SiO₂ passes, against silica glass. For He, Ne, H₂, O₂, Ar and N₂ the barriers to diffusion are off by 0.11 eV (14%) on average, and the permeabilities, at 200 to 1,000 °C, by a factor of 5. With Kr too, the permeabilities' activation energies are off by 0.16 eV (19%). Ar's barriers are too high, and O₂'s and N₂'s too low. SiO₂ of ordinary density that was built by bond switching is too open: its permeabilities are about 30 times too high, and their activation energies just miss their mark of 25%. A looser set of four barriers to diffusion, whose real films may differ from these cells, is off by 44%, and misses its mark of 35%. He's in amorphous ZrSiO₄ is within 1%, and water's is too low by under 10% in SiO₂ and by about a quarter in porous SiCOH, but H₂'s in hydrogenated carbon is six times too high. Against membranes that probably have pores or defects, with no mark, the activation energies of He and H₂ in SiC:H are six to eight times too high, and in the most methylated SiCOH, He's is about 20% too high and CO₂'s a third of the measured one. So a deposited film may pass a gas far more easily than these cells do.", "known_errors": "These are of the barrier to permeation in r²SCAN+rVV10, with percentages of the values' mean size. A case's cells scatter by 0.42 eV (37%) on average, as a standard deviation, so a median of five is itself rough. In cells of 22 films, nearly all of light elements, eight k-points or single points in a second code (our DFT code) each moved it by under 0.01 eV (under 1%) on average. Relaxing at the final settings moved it by 0.02 eV (1%), mostly through one cell that fell by a fifth. In the learned potential, eight copies of the cell with one molecule lowered it by 0.04 eV (3%) on average, and by up to 0.12 eV, in the 20 that converged. A harder search from another seed gave the same value, to 0.03 eV, in 24 of 28 cells, a lower one in two, a higher one in one, and no path in one. ", "film_alone": {"atoms_in_a_cell": {"Si": 52, "N": 56, "H": 16}, "density_g_per_cm3": 2.62, "median_gap_at_Γ_eV": {"r²SCAN+rVV10": 2.65, "rev-vdW-DF2": 2.35, "PBE0-D3(BJ)": 4.08, "r²SCAN": 2.67}}, "definitions": "A cell's path is the lowest that was found on which the gas can go on without end, in any one direction, through the periodic film. A window is a narrow place between two voids, and a top is a maximum of the energy along a path. The barrier to permeation is the highest top's energy minus the free gas's, and is negative where the whole path lies below that. The barrier to diffusion is that top's energy minus the cell's lowest site's, for a gas that has come to equilibrium among the sites. The gas has to stay whole, with no new covalent bond, though it may bind to a metal's ion, and H₂O, NH₃, HF and H₂ to any cation. Nothing here includes pinholes, cracks, grain boundaries, pores wider than a cell or transport after a reaction, any of which can carry far more in a real film. The potential searched the windows, dropping any hop in which the gas reacts, and it alone shows that a path joins up. DFT converged those of its tops that could be the highest, and their rivals, and then relaxed to both sides of the highest. A ring is a loop of the film's bonds at that top. The gas is followed in straight lines from the top to the minima on both sides, and may cross the smallest ring well before or after the top, which counts only if that ring is still whole. A larger ring is also named if one was found around the gas at the top. A top's lowest vibration is taken for the one along the path, and is left out. The gas's vibrations are harmonic, with the film held. One whose force constant is negative or under 0.05 eV/Å² is listed as soft, and is raised to that wherever it's used. The film's strain energy is that of its atoms as they stand, with the gas taken away, minus the relaxed film's. Two of the film's atoms count as bonded up to 0.33 Å beyond their covalent radii's sum, but not a metal to a metal, Si or Ge, nor two cations that only share an edge. A bond is listed as broken or made only if their distance also changes by more than 0.5 Å.", "cells_with_a_value": 1, "doubts": ["Some of these results are doubtful; see the notes after them."], "median_barrier_to_permeation_eV": {"r²SCAN+rVV10": 4.2, "rev-vdW-DF2": 4.2, "PBE0-D3(BJ)": 4.18, "r²SCAN": 4.43}, "methods_with_dispersion_agree_on_that": {"on_the_sign": true, "spread_eV": 0.02, "as_a_percent_of_r²SCAN+rVV10's": 0}, "median_barrier_to_diffusion_eV": {"r²SCAN+rVV10": 4.82, "rev-vdW-DF2": 4.74, "PBE0-D3(BJ)": 4.75, "r²SCAN": 4.82}, "r²SCAN+rVV10's_medians_with_the_gas's_zero-point_energy_eV": {"permeation": 4.28, "diffusion": 4.79}, "rough_permeability": {"about": "By transition-state theory at each cell's highest top alone: (kT/h) × (q_top/q_gas) × exp(−E/kT) × L²/(3V) ÷ RT. E is the barrier to permeation with no zero-point energy, L the path's repeat and V the cell's volume. q_top is the partition function of the gas's vibrations there, less the lowest, and q_gas the free ideal gas's in a unit volume, both from the bottoms of their wells. Every method takes r²SCAN+rVV10's vibrations. For a dilute gas, the flux through a film is this times the difference in pressure, divided by the thickness. It leaves out other paths and tops, tunnelling, the film's own motion and any change in the film on heating. It's therefore uncertain by a power of ten at best, and by many where the barrier is high, the film is cold or the cells differ. At 25 °C the median cell's lowest site would be half full at about 1e4 Pa, above which the gas isn't dilute and this may not hold.", "median_log10_of_mol_per_m_s_Pa": {"25 °C": {"r²SCAN+rVV10": -88.0, "rev-vdW-DF2": -88.0, "PBE0-D3(BJ)": -87.7, "r²SCAN": -91.8}, "200 °C": {"r²SCAN+rVV10": -61.6, "rev-vdW-DF2": -61.6, "PBE0-D3(BJ)": -61.4, "r²SCAN": -64.0}, "400 °C": {"r²SCAN+rVV10": -48.2, "rev-vdW-DF2": -48.2, "PBE0-D3(BJ)": -48.1, "r²SCAN": -49.9}}, "r²SCAN+rVV10's_in_each_cell": {"25 °C": [-88.0], "200 °C": [-61.6], "400 °C": [-48.2]}}, "by_cell": {"cell 1": {"search": "The potential tried 72 windows and relaxed 36 hops among 60 sites, in 29,300 force calls. The path repeats after 11.2 Å. DFT was run at 3 of its 7 tops, and at 8 of rival paths.", "highest_top": {"energy_above_the_free_gas_eV": {"r²SCAN+rVV10": 4.2, "rev-vdW-DF2": 4.2, "PBE0-D3(BJ)": 4.18, "r²SCAN": 4.43}, "r²SCAN+rVV10": {"it_is": "a converged saddle", "zero-point_energy_above_the_free_gas's_eV": 0.08, "gas's_wavenumbers_per_cm": [440, 580, 620, 1140, 1260, 1500, 2430, 2710], "gas's_bonds_Å": [1.025, 1.03], "nearest_contacts_Å": "H···H 1.19, H···H 1.25, O···Si 1.82, H···Si 2.00, H···Si 2.04, H···H 2.22", "gas's_Bader_charge": -0.25, "from_its_centre_to_the_untouched_film's_nearest_atom_Å": 1.73, "film's_largest_move_Å": "H 0.65", "film's_strain_energy_eV": 2.37, "film's_bonds_changed": "none", "gas's_atoms_from_its_centre_Å": "O 0.06 0.04 0.03; H -0.92 -0.05 0.34; H -0.08 -0.52 -0.82", "film's_atoms_within_4_Å_of_that_centre": "Si 1.04 -0.89 1.25; H -0.64 -1.55 -1.26; H -2.09 -0.19 0.27; N -0.95 2.11 -0.64; N 2.29 0.33 0.67; Si 0.21 -2.50 -0.43; N -0.20 -0.51 2.51; Si -2.33 1.16 -0.39; Si 2.27 1.25 -0.89; H -1.11 -0.95 2.35; Si 0.10 2.04 -2.03; Si -0.11 2.82 0.78; N -0.89 2.22 2.19; N 1.54 -2.53 -1.58; Si 2.41 1.49 1.92; N 1.58 2.81 1.15; Si -0.14 1.03 3.27; H -1.96 -2.27 1.90; N -2.95 0.67 -1.91; N -0.51 1.06 -3.40; N 3.16 0.10 -1.79; Si 3.07 -1.65 -1.46; N -3.32 1.74 0.89; N 1.58 1.14 3.35; Si -2.08 0.32 -3.35"}}, "barrier_to_diffusion_eV": {"r²SCAN+rVV10": 4.82, "rev-vdW-DF2": 4.74, "PBE0-D3(BJ)": 4.75, "r²SCAN": 4.82}, "the_step_across_that_top_in_r²SCAN+rVV10": {"gas's_move_Å": 2.6, "film's_largest_move_Å": 0.8, "smallest_ring_found_that_the_gas_passes_through": "Si₈N₆", "top_above_the_minima_on_its_two_sides,_at_the_relaxations'_settings_eV": [2.41, 0.31]}}}, "notes_on_the_results": {"doubts": ["The gas broke up or bonded to the film in 216 of the learned potential's 1014 relaxations to a site, and in r²SCAN+rVV10's runs at 5 of 30 sites and tops. Those runs are left out. Many starts force it into tight places, so that share isn't a likelihood. Such a reaction could hold it more tightly, or carry it through in another form. A path also has to go round any hop in which it reacts, which can make the barrier far higher.", "There is no value in cells 2, 3 and 4. The learned potential found no endless path on which the gas that it was shown stays whole, so DFT had none to try.", "There is no value in cell 5. r²SCAN+rVV10 was run at 3 of the proposed tops, which left no path whose highest top it had converged. The gas reacted at 3.", "A cell with no path may be one of the higher ones, which would leave the medians too low."]}, "run_times": ["r²SCAN+rVV10 relaxation and vibrations of the free gas, in VASP (3 atoms): 507 s on 16 vCPUs (Intel Xeon).", "single points in r²SCAN+rVV10, then rev-vdW-DF2, then r²SCAN, then PBE0-D3(BJ), in VASP, 12 runs (3 to 127 atoms): 158 to 1,762 s each on 16 vCPUs (AMD EPYC, Intel Xeon).", "r²SCAN+rVV10 relaxation of the film alone, in VASP, 6 runs (124 atoms): 188 to 335 s each on 16 vCPUs (AMD EPYC, Intel Xeon).", "the search for sites and paths with the learned potential PET-MAD-S 1.6, 5 runs (127 atoms): 1,246 to 7,985 s each on 16 vCPUs (AMD EPYC, Intel Xeon).", "r²SCAN+rVV10 relaxation of the gas at a site, in VASP, 16 runs (127 atoms): 176 to 566 s each on 16 vCPUs (AMD EPYC, Intel Xeon).", "r²SCAN+rVV10 search for the saddle at a top, in VASP, 14 runs (127 atoms): 432 to 2,067 s each on 16 vCPUs (AMD EPYC, Intel Xeon).", "r²SCAN+rVV10 relaxations from both sides of the highest top, in VASP (127 atoms): 1,346 s on 16 vCPUs (AMD EPYC).", "single points in r²SCAN+rVV10, in VASP, 6 runs (124 atoms): 207 to 315 s each on 16 vCPUs (AMD EPYC, Intel Xeon).", "r²SCAN+rVV10 vibrations of the gas in the held film, in VASP, 6 runs (127 atoms): 706 to 1,711 s each on 16 vCPUs (AMD EPYC, Intel Xeon)."]}